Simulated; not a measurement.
{"formula": "BiMnO4", "space_group": "I4_1/amd", "property": "magnetic moments under pressure", "method": {"name": "r²SCAN+U (U = 1.7 eV on Mn), from cells of slightly less and more volume with the shape and atoms relaxed, at 0 K", "program": "dft", "known_error": "In our tests of r²SCAN on three strongly magnetic metals, the net moment's fall with pressure was within 12% of the measured one in two of them, but three times too small in YFe₂, and in 29 crystals whose d ln m/d ln V was 1 or more, another meta-GGA found no magnetic order in half, and typically differed by a factor of two in the rest."}, "notes": ["The values leave out spin–orbit coupling.", "The remaining notes are on the crystal's structure and ground state.", "r²SCAN+U can choose the wrong magnetic order, or give one to a crystal that really has none."], "caution": "The crystal's structure or ground state is in some doubt; see the notes after the results.", "values": {"log_moment_slope_with_log_volume": 0.01, "hydrostatic_bulk_modulus_GPa": 110}, "structure": {"origin_choice": 2, "cell": {"a": 7.245, "c": 6.39}, "sites": [["Bi", "4a", 0, 0.75, 0.125], ["Mn", "4b", 0, 0.25, 0.375], ["O", "16h", 0, 0.0726, 0.2011]], "relaxed_in": "r²SCAN+U (U = 1.7 eV on Mn)", "starting_structure": "a calculated one, made by putting other elements into a structure from the Materials Project or the Crystallography Open Database and relaxing it with the learned potential PET-OMat"}, "ground_state": {"method": "r²SCAN+U", "program": "dft", "energy_above_hull_meV_per_atom": 174, "magnetic_order": "ferromagnetic", "kind_of_order_is_decided_in_this_method": false}, "notes_on_the_results": {"notes": ["With 2% less and more volume (steps of 0.02 in ln V), and the shape and atoms relaxed, in the same magnetic order, the pressure changes by +2.34 and −2.07 GPa, which is a bulk modulus of 110 GPa. Each 1% of volume changes a by 0.46% and c by 0.09%.", "The integral of the spin density's size, which is 0.40 μB per atom, changes by +0.03% when squeezed and by +0.06% when stretched, so d ln m/d ln V is 0.01. The net moment doesn't change.", "The remaining notes are on the crystal's structure and ground state.", "The magnetic order is undecided, since the lowest states are too close to rank with confidence.", "The gap depends on the order: in r²SCAN+U and on the same k-points, another state, with opposed spins and no net moment, has a gap of 0.41 eV.", "The crystal comes out as a metal with its U, which suits insulators: a U favours moments, and an order of charges or orbitals that would open a gap can be missed."]}, "run_times": {"this_property": ["r²SCAN+U relaxation in a fixed cell, 5 runs (12 atoms, 8×8×8 k-mesh, spin-polarised): from 20 s to 26 s (both of those: 4 steps) on 16 vCPUs (AMD EPYC), summing to 1.9 min."]}}